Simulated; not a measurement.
{"formula": "FrPdF3", "space_group": "Pm-3m", "property": "band gap", "method": {"name": "HSE06, without phonons or spin–orbit coupling", "program": "dft", "known_error": "In our one test on a magnet of a 4d or 5d metal HSE06's gap was about 2 eV wider than the measured one, and in 44 magnetic insulators of 3d metals it missed by 0.7 eV on average."}, "notes": ["Whether the gap is direct is judged in the zone of the magnetic cell, which is twice as large as the crystal's primitive cell and folds its bands.", "Excitations within a partly filled d shell can absorb light far below this gap.", "Spin–orbit coupling, which is left out, may change this gap.", "The remaining notes are on the crystal's structure and ground state.", "Rough estimates, from structures that learned potentials relaxed, put some other structures of this formula higher, and DFT didn't calculate them.", "Nearly all the compounds of Fr from which the hull is built are copies of like elements' compounds, so a missing competing phase is likelier than usual.", "r²SCAN can choose the wrong magnetic order, or give one to a crystal that really has none."], "values": {"band_gap_eV": 3.64, "gap_type": "indirect", "least_direct_gap_eV": 3.98, "band_gap_with_spin_orbit_eV": null}, "structure": {"cell": {"a": 4.411}, "sites": [["Fr", "1a", 0, 0, 0], ["Pd", "1b", 0.5, 0.5, 0.5], ["F", "3c", 0, 0.5, 0.5]], "relaxed_in": "r²SCAN", "starting_structure": "a guess, made by putting other elements into another crystal's structure, with its cell estimated from like compounds, by learned potentials and a fit to DFT's volumes"}, "ground_state": {"method": "r²SCAN", "program": "dft", "energy_above_hull_meV_per_atom": 1, "band_gap_eV": 1.92, "band_gap_with_spin_orbit_eV": 1.85, "magnetic_order": "antiferromagnetic"}, "notes_on_the_results": {"notes": ["HSE06 with spin–orbit coupling isn't set up here for magnets. The change that the coupling makes in r²SCAN would leave a gap of 3.58 eV, but what it does to this partly filled shell there needn't hold in HSE06."]}, "run_times": {"this_property": ["HSE06 single point (10 atoms, 4×4×4 k-mesh, spin-polarised): 21 s on 16 vCPUs (Intel Xeon)."]}}